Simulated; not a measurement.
{"material": "amorphous Sn₆₃Al₃₇ oxide", "family": "amorphous oxide semiconductors", "design": {"base": "Sn", "second": "Al", "second_percent": 37, "third": null, "third_percent": 0, "fourth": null, "fourth_percent": 0}, "nominal_atomic_percent": {"Al": 13.14, "O": 64.48, "Sn": 22.38}, "method": "One cell of this glass, which learned potentials quenched from the melt and DFT then relaxed. One cell's values scatter about the glass's. Springs kept the hot anions from pairing. So fast a quench leaves more disorder than a real glass has, and the composition may really crystallise or unmix. VASP then calculated the cells in r²SCAN+rVV10 at one k-point, without spin. A cell counts as relaxed if no force is over 0.15 eV/Å. A learned potential proposes how the ions follow a strain or a field, and directions in which it slides are pinned. That can leave one cell's modulus a fifth too high. The moduli are Voigt's averages, an upper bound. Neighbours are counted within 1.32 times the cation's usual distance to its three nearest anions, and their means are over the cations. The mean bond length averages each kind of bond's median. The formation energy is from the elements' crystals and molecules, whose runs had their own cutoff and k-meshes, with no correction. The electrons' responses are plain r²SCAN's. The spectrum is of independent electrons on a finer mesh, with the empty bands raised by HSE06's shift. Tauc's line is fitted where α is 30,000 to 200,000 per cm, and no gap is given where it ends well below the cells' lowest transitions. The index is at 633 nm, from ε∞ in a finite field, with that spectrum's dispersion.", "check_against_measurements": {"summary": "Against measurements on dense films and bulk glasses of oxides and oxynitrides, this method's mean error, and its root-mean-square error in a change, were: density 1% low and 5% (45 cases); Young's modulus 18% low and 21% (29 cases); index 1% high and 3% (34 cases); dielectric constant κ 3% low and 37% (76 cases); Tauc gap 13% low and 23% (31 cases, and 1 with no value). Over amorphous materials of all sorts, they were 1% high and 2% for 50 bond lengths, and 1% high and 13% for 53 coordination numbers. No formation energy or thermal conductivity was compared.", "properties": {"density": {"bar": "met", "least_change_taken_as_resolved": "12%"}, "Young's modulus": {"bar": "missed, with an error in a change of 21% (23% among films), against a bar of 11% and 64% for predicting no change", "least_change_taken_as_resolved": "26%"}, "refractive index": {"bar": "missed, with an error in a change of 4.1% among films, against a bar of 3.5% and 19% for predicting no change", "least_change_taken_as_resolved": "7%"}, "dielectric constant κ": {"bar": "missed, with an error in a change of 37% (45% among films), against a bar of 15% and 90% for predicting no change", "least_change_taken_as_resolved": "57%"}, "mean bond length": {"bar": "missed, with an error in a change of 2.7% among films, against a bar of 2% and 22% for predicting no change", "least_change_taken_as_resolved": "4%"}, "mean coordination number": {"bar": "missed, with an error in a change of 13% (15% among films), against a bar of 10% and 69% for predicting no change", "least_change_taken_as_resolved": "17%"}}}, "atoms_in_the_cell": {"Al": 14, "O": 65, "Sn": 22}, "density_g_per_cm3": 5.574, "youngs_modulus_gpa": 152.131, "mean_coordination": 5.5, "mean_bond_length_angstrom": 1.984, "formation_energy_ev_per_atom": -2.26, "static_dielectric_constant": 12.777, "refractive_index": 1.934, "bulk_modulus_gpa": 132.35, "shear_modulus_gpa": 58.135, "electronic_dielectric_constant": 3.613, "hse06_gap_between_levels_at_gamma_ev": 2.994, "failures": [], "structure_from_the_learned_potential": {"cubic_cell_side_angstrom": 10.644, "positions_angstrom": {"Al": [[9.628, 2.943, 4.464], [2.919, 8.091, 2.361], [4.18, 5.447, 5.072], [6.787, 4.023, 1.585], [10.094, 6.546, 0.522], [0.538, 9.724, 3.421], [0.489, 9.387, 0.413], [1.463, 5.151, 3.436], [8.337, 8.256, 9.218], [3.471, 9.301, 7.767], [5.595, 0.447, 8.0], [8.189, 1.615, 2.411], [5.109, 2.242, 5.283], [10.062, 2.795, 7.773]], "O": [[3.652, 0.373, 8.631], [3.268, 3.257, 8.284], [2.145, 6.461, 2.354], [2.644, 3.999, 2.599], [8.523, 3.859, 7.92], [5.941, 4.091, 8.573], [4.521, 5.697, 3.339], [0.043, 6.005, 4.156], [0.62, 3.519, 4.045], [5.206, 6.902, 5.463], [1.063, 1.52, 7.586], [7.349, 0.489, 7.661], [9.952, 7.011, 6.725], [10.574, 5.063, 1.311], [8.643, 4.443, 4.957], [9.789, 10.052, 6.621], [9.068, 1.308, 3.914], [9.879, 8.862, 4.181], [0.653, 3.982, 7.055], [7.945, 4.175, 0.222], [4.425, 8.775, 3.334], [3.218, 2.255, 5.046], [8.724, 1.567, 0.675], [0.041, 3.521, 9.533], [6.984, 5.4, 2.656], [4.943, 10.248, 0.802], [0.757, 2.027, 1.552], [6.037, 1.329, 9.599], [6.491, 2.361, 2.243], [7.401, 10.625, 2.32], [9.238, 7.183, 1.932], [1.971, 8.743, 3.777], [3.747, 7.376, 7.675], [2.399, 5.487, 5.106], [6.94, 2.273, 5.444], [7.829, 7.269, 4.247], [5.17, 0.625, 4.395], [8.872, 3.418, 2.577], [1.7, 8.947, 8.132], [7.56, 9.695, 5.009], [9.536, 2.262, 6.142], [2.185, 9.357, 1.269], [9.685, 9.4, 9.613], [5.209, 4.29, 0.702], [0.751, 7.62, 10.607], [6.264, 7.018, 9.47], [4.926, 1.692, 6.952], [5.221, 4.085, 5.53], [6.703, 8.123, 1.918], [8.912, 6.641, 9.79], [7.714, 8.283, 7.567], [2.999, 10.274, 6.265], [3.401, 0.838, 2.569], [3.513, 2.097, 0.231], [5.257, 9.416, 7.504], [9.58, 1.321, 8.733], [7.072, 5.876, 7.204], [1.158, 0.087, 10.098], [4.234, 7.269, 1.212], [2.776, 5.445, 10.21], [3.754, 8.786, 9.762], [7.228, 9.406, 10.087], [1.404, 6.103, 8.095], [10.204, 9.732, 1.881], [1.308, 0.52, 4.085]], "Sn": [[5.457, 0.61, 2.422], [0.271, 10.426, 8.253], [7.544, 5.192, 9.171], [5.86, 7.178, 3.495], [8.285, 0.72, 5.845], [2.356, 7.349, 9.313], [5.563, 8.4, 0.19], [1.915, 2.203, 3.155], [8.435, 8.928, 2.76], [5.783, 7.458, 7.4], [3.635, 5.33, 1.474], [8.848, 8.367, 5.875], [3.094, 0.138, 0.023], [7.984, 0.65, 9.659], [1.708, 4.294, 8.852], [0.669, 5.777, 6.161], [7.183, 4.057, 6.356], [4.817, 2.981, 9.711], [10.017, 3.209, 0.791], [8.875, 5.655, 3.299], [3.273, 10.249, 4.323], [2.902, 1.616, 6.987]]}}, "structure_relaxed_by_dft": {"cubic_cell_side_angstrom": 10.628, "positions_angstrom": {"Al": [[9.609, 2.93, 4.446], [2.904, 8.078, 2.361], [4.173, 5.44, 5.061], [6.776, 4.014, 1.58], [10.083, 6.536, 0.523], [0.537, 9.712, 3.42], [0.481, 9.377, 0.417], [1.462, 5.148, 3.432], [8.321, 8.235, 9.205], [3.466, 9.295, 7.766], [5.583, 0.457, 7.99], [8.176, 1.606, 2.407], [5.102, 2.246, 5.271], [10.051, 2.782, 7.756]], "O": [[3.648, 0.384, 8.624], [3.267, 3.262, 8.269], [2.131, 6.452, 2.348], [2.647, 3.993, 2.602], [8.519, 3.851, 7.908], [5.931, 4.094, 8.56], [4.516, 5.697, 3.33], [0.044, 6.001, 4.151], [0.613, 3.516, 4.03], [5.193, 6.901, 5.454], [1.055, 1.513, 7.564], [7.335, 0.496, 7.647], [9.924, 6.979, 6.721], [10.548, 5.05, 1.317], [8.635, 4.433, 4.942], [9.769, 10.024, 6.611], [9.06, 1.284, 3.903], [9.867, 8.839, 4.176], [0.662, 3.963, 7.04], [7.933, 4.155, 0.216], [4.424, 8.768, 3.32], [3.214, 2.268, 5.038], [8.711, 1.554, 0.674], [0.042, 3.512, 9.517], [6.977, 5.392, 2.645], [4.936, 10.242, 0.795], [0.77, 2.024, 1.542], [6.036, 1.337, 9.586], [6.473, 2.354, 2.239], [7.382, 10.606, 2.315], [9.22, 7.179, 1.924], [1.967, 8.723, 3.788], [3.75, 7.36, 7.68], [2.396, 5.476, 5.098], [6.93, 2.265, 5.424], [7.818, 7.243, 4.25], [5.161, 0.625, 4.394], [8.856, 3.395, 2.574], [1.695, 8.93, 8.108], [7.535, 9.666, 4.988], [9.517, 2.256, 6.127], [2.17, 9.354, 1.284], [9.661, 9.386, 9.607], [5.201, 4.284, 0.702], [0.75, 7.613, 10.59], [6.268, 7.007, 9.459], [4.919, 1.7, 6.94], [5.223, 4.083, 5.511], [6.687, 8.113, 1.917], [8.909, 6.625, 9.771], [7.706, 8.27, 7.553], [3.002, 10.264, 6.263], [3.397, 0.845, 2.557], [3.491, 2.113, 0.232], [5.255, 9.406, 7.504], [9.57, 1.319, 8.723], [7.063, 5.868, 7.182], [1.156, 0.082, 10.074], [4.216, 7.263, 1.203], [2.765, 5.433, 10.2], [3.736, 8.785, 9.748], [7.215, 9.384, 10.078], [1.401, 6.096, 8.076], [10.182, 9.727, 1.883], [1.311, 0.521, 4.088]], "Sn": [[5.448, 0.603, 2.424], [0.271, 10.402, 8.235], [7.535, 5.181, 9.153], [5.856, 7.172, 3.496], [8.268, 0.708, 5.83], [2.353, 7.338, 9.298], [5.548, 8.39, 0.188], [1.918, 2.202, 3.154], [8.42, 8.917, 2.757], [5.778, 7.45, 7.386], [3.627, 5.321, 1.47], [8.833, 8.341, 5.86], [3.081, 0.153, 0.036], [7.98, 0.633, 9.641], [1.704, 4.29, 8.839], [0.661, 5.756, 6.148], [7.184, 4.049, 6.342], [4.811, 2.98, 9.698], [10.004, 3.191, 0.786], [8.865, 5.645, 3.288], [3.27, 10.226, 4.32], [2.896, 1.624, 6.976]]}}, "run_times": ["melt and quench on the learned potential PET-MAD-S 1.6 (with VASP's single points, to correct its pressure), 6 runs (96 to 104 atoms): 1,956 to 4,177 s each on 16 vCPUs (AMD EPYC, Intel Xeon).", "r²SCAN+rVV10 relaxation in VASP, 6 runs (96 to 104 atoms): 373 to 700 s each on 16 vCPUs (AMD EPYC, Intel Xeon).", "r²SCAN response to a field in VASP, 4 runs (96 to 104 atoms): 1,517 to 3,248 s each on 16 vCPUs (AMD EPYC).", "r²SCAN response to a field in VASP (again, by damped steps, as the Born charges had missed their sum rule) (104 atoms): 6,571 s on 16 vCPUs (AMD EPYC).", "r²SCAN+rVV10 force constants in VASP, 4 runs (96 to 104 atoms): 606 to 1,045 s each on 16 vCPUs (AMD EPYC, Intel Xeon).", "r²SCAN+rVV10 elastic constants in VASP, 6 runs (96 to 104 atoms): 1,143 to 2,423 s each on 16 vCPUs (AMD EPYC).", "HSE06 levels in VASP, 4 runs (96 to 104 atoms): 245 to 522 s each on 16 vCPUs (AMD EPYC).", "r²SCAN optical spectrum in VASP, 4 runs (96 to 104 atoms): 859 to 3,883 s each on 16 vCPUs (AMD EPYC, Intel Xeon)."]}